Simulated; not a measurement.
{"material": "amorphous BeSrO₂ on 4H-SiC", "family": "amorphous insulators on GaN and silicon carbide", "design": {"channel": "4H-SiC", "host": "Sr", "guest": "Be", "share": 0.5, "nitrogen": 0}, "what": "one periodic stack of amorphous BeSrO₂ and 4H-SiC(0001), with two interfaces", "formula": "Be28Sr28C120H24O68Si120", "method": "Quenched from the melt with the learned potential PET-MAD, and partly relaxed in r²SCAN with the channel's inner planes held. The barriers use this stack's line-up, HSE06 edges for the channel, and dielectric-dependent PBE0 edges for the vibrating glass. The channel is two mirrored halves, whose backs are capped with hydrogen and face each other across a gap.", "check_against_measurements": {"summary": "Barriers for holes were compared with 18 photoemission values from three groups, mostly of simple oxides on GaN. A change of insulator within one group's values was 0.63 eV off, against 1.03 eV for predicting no change, but among the metal oxides alone it was hardly better than predicting no change. Barriers for electrons failed the same check (1.6 eV off, no better than no change), and oxynitrides, the interface's own dipole and the other properties are unchecked.", "properties": {"barrier for holes": {"bar": "missed, with an error in a change of 0.63 eV, where 0.5 was allowed and predicting no change gives 1.03", "least_change_taken_as_resolved": "0.65 eV"}}, "failed": {"barrier for electrons": "an error in a change of 1.63 eV, against a bar of 0.50 and 1.60 for predicting no change"}}, "known_limit": "Against 12 measured cases on GaN and SiC, ten of this method's conduction edges were within about 0.8 eV, as often high as low. MgO's was about 3 eV too low, and that of an oxide of Al and Ti 1.5 eV too high. So a change in the barrier for electrons between insulators was no better than predicting none.", "caveats": ["By our own rule, a cell is partly crystallised if its cations' strongest Bragg peak is over half a perfect crystal's. Glassy ones have 0.15 to 0.4 of it, and some lie between.", "The hybrid's gaps of these glasses can miss those of real films by about 2 eV either way. Silica's is 9.9 eV against a measured 8.9 (Afanas'ev and Stesmans, 2000), and MgO's barriers on GaN are 2.3 eV for holes and 0.1 for electrons, against a measured 1.2 and 2.8 (Supardan and colleagues, 2019)."], "quench_ps": 13.8, "partly_crystallised": false, "strongest_bragg_peak_of_the_cations": 0.123, "barriers_ev": {"electrons": -1.062, "holes": 3.568}, "r2scan_gap_at_one_k_point_ev": 1.136, "largest_force_left_ev_angstrom": 0.11, "structure_from_learned_potential": {"lattice_angstrom": [[9.228, 5.328, 0.0], [-9.228, 5.328, 0.0], [0.0, 0.0, 47.726]], "sites_fractional": [["Si", 0.9967, 0.5002, 0.5764], ["Si", 0.1728, 0.8451, 0.5768], ["Si", 0.9983, 0.0023, 0.5751], ["Si", 0.1708, 0.3371, 0.576], ["Si", 0.3328, 0.6694, 0.5764], ["Si", 0.3392, 0.1706, 0.572], ["Si", 0.5047, 0.501, 0.5735], ["Si", 0.6668, 0.8342, 0.5748], ["Si", 0.5069, 0.9993, 0.574], ["Si", 0.6644, 0.3316, 0.5742], ["Si", 0.8369, 0.6717, 0.5762], ["Si", 0.8316, 0.1643, 0.5732], ["C", 0.1653, 0.67, 0.5632], ["C", 0.3394, 0.0026, 0.5612], ["C", 0.1682, 0.169, 0.5617], ["C", 0.3357, 0.5029, 0.5622], ["C", 0.4995, 0.831, 0.561], ["C", 0.5031, 0.3363, 0.5593], ["C", 0.6698, 0.6695, 0.5617], ["C", 0.8327, 0.9992, 0.5604], ["C", 0.6678, 0.1684, 0.5603], ["C", 0.8324, 0.5012, 0.5623], ["C", 0.0032, 0.8373, 0.5622], ["C", 0.0019, 0.3351, 0.5624], ["Si", 0.1661, 0.6674, 0.5227], ["Si", 0.3341, 0.9997, 0.5216], ["Si", 0.1664, 0.1672, 0.5219], ["Si", 0.3335, 0.5006, 0.5221], ["Si", 0.4996, 0.8324, 0.5217], ["Si", 0.5008, 0.334, 0.5208], ["Si", 0.6675, 0.6675, 0.5219], ["Si", 0.8331, 0.9994, 0.5214], ["Si", 0.6666, 0.167, 0.5213], ["Si", 0.8333, 0.5004, 0.5222], ["Si", 0.0006, 0.8338, 0.5223], ["Si", 0.0007, 0.334, 0.5222], ["C", 0.1667, 0.5, 0.5084], ["C", 0.3333, 0.8333, 0.5084], ["C", 0.1667, 1.0, 0.5084], ["C", 0.3333, 0.3333, 0.5084], ["C", 0.5, 0.6667, 0.5084], ["C", 0.5, 0.1667, 0.5084], ["C", 0.6667, 0.5, 0.5084], ["C", 0.8333, 0.8333, 0.5084], ["C", 0.6667, 1.0, 0.5084], ["C", 0.8333, 0.3333, 0.5084], ["C", 0.0, 0.6667, 0.5084], ["C", 0.0, 0.1667, 0.5084], ["Si", 0.1667, 0.5, 0.4687], ["Si", 0.3333, 0.8333, 0.4687], ["Si", 0.1667, 1.0, 0.4687], ["Si", 0.3333, 0.3333, 0.4687], ["Si", 0.5, 0.6667, 0.4687], ["Si", 0.5, 0.1667, 0.4687], ["Si", 0.6667, 0.5, 0.4687], ["Si", 0.8333, 0.8333, 0.4687], ["Si", 0.6667, 1.0, 0.4687], ["Si", 0.8333, 0.3333, 0.4687], ["Si", 0.0, 0.6667, 0.4687], ["Si", 0.0, 0.1667, 0.4687], ["C", 0.1667, 0.6667, 0.4555], ["C", 0.3333, 0.0, 0.4555], ["C", 0.1667, 0.1667, 0.4555], ["C", 0.3333, 0.5, 0.4555], ["C", 0.5, 0.8333, 0.4555], ["C", 0.5, 0.3333, 0.4555], ["C", 0.6667, 0.6667, 0.4555], ["C", 0.8333, 0.0, 0.4555], ["C", 0.6667, 0.1667, 0.4555], ["C", 0.8333, 0.5, 0.4555], ["C", 0.0, 0.8333, 0.4555], ["C", 0.0, 0.3333, 0.4555], ["Si", 0.1667, 0.6667, 0.4159], ["Si", 0.3333, 0.0, 0.4159], ["Si", 0.1667, 0.1667, 0.4159], ["Si", 0.3333, 0.5, 0.4159], ["Si", 0.5, 0.8333, 0.4159], ["Si", 0.5, 0.3333, 0.4159], ["Si", 0.6667, 0.6667, 0.4159], ["Si", 0.8333, 0.0, 0.4159], ["Si", 0.6667, 0.1667, 0.4159], ["Si", 0.8333, 0.5, 0.4159], ["Si", 0.0, 0.8333, 0.4159], ["Si", 0.0, 0.3333, 0.4159], ["C", 1.0, 0.5, 0.4029], ["C", 0.1667, 0.8333, 0.4029], ["C", 0.0, 0.0, 0.4029], ["C", 0.1667, 0.3333, 0.4029], ["C", 0.3333, 0.6667, 0.4029], ["C", 0.3333, 0.1667, 0.4029], ["C", 0.5, 0.5, 0.4029], ["C", 0.6667, 0.8333, 0.4029], ["C", 0.5, 1.0, 0.4029], ["C", 0.6667, 0.3333, 0.4029], ["C", 0.8333, 0.6667, 0.4029], ["C", 0.8333, 0.1667, 0.4029], ["Si", 1.0, 0.5, 0.3632], ["Si", 0.1667, 0.8333, 0.3632], ["Si", 0.0, 0.0, 0.3632], ["Si", 0.1667, 0.3333, 0.3632], ["Si", 0.3333, 0.6667, 0.3632], ["Si", 0.3333, 0.1667, 0.3632], ["Si", 0.5, 0.5, 0.3632], ["Si", 0.6667, 0.8333, 0.3632], ["Si", 0.5, 1.0, 0.3632], ["Si", 0.6667, 0.3333, 0.3632], ["Si", 0.8333, 0.6667, 0.3632], ["Si", 0.8333, 0.1667, 0.3632], ["C", 0.1667, 0.6667, 0.35], ["C", 0.3333, 0.0, 0.35], ["C", 0.1667, 0.1667, 0.35], ["C", 0.3333, 0.5, 0.35], ["C", 0.5, 0.8333, 0.35], ["C", 0.5, 0.3333, 0.35], ["C", 0.6667, 0.6667, 0.35], ["C", 0.8333, 0.0, 0.35], ["C", 0.6667, 0.1667, 0.35], ["C", 0.8333, 0.5, 0.35], ["C", 0.0, 0.8333, 0.35], ["C", 0.0, 0.3333, 0.35], ["H", 0.1667, 0.6667, 0.3275], ["H", 0.3333, 0.0, 0.3275], ["H", 0.1667, 0.1667, 0.3275], ["H", 0.3333, 0.5, 0.3275], ["H", 0.5, 0.8333, 0.3275], ["H", 0.5, 0.3333, 0.3275], ["H", 0.6667, 0.6667, 0.3275], ["H", 0.8333, 0.0, 0.3275], ["H", 0.6667, 0.1667, 0.3275], ["H", 0.8333, 0.5, 0.3275], ["H", 0.0, 0.8333, 0.3275], ["H", 0.0, 0.3333, 0.3275], ["Si", 0.9996, 0.4996, 0.9988], ["Si", 0.1655, 0.835, 0.9971], ["Si", 0.9937, 0.9973, 0.0001], ["Si", 0.1703, 0.3354, 0.9983], ["Si", 0.3332, 0.6683, 0.9981], ["Si", 0.3356, 0.1692, 0.0083], ["Si", 0.5024, 0.5048, 0.9989], ["Si", 0.6626, 0.8373, 0.0011], ["Si", 0.5047, 0.0041, 0.0001], ["Si", 0.6699, 0.3399, 0.9976], ["Si", 0.8313, 0.667, 0.0004], ["Si", 0.8299, 0.1642, 0.9998], ["C", 0.1666, 0.6693, 0.0118], ["C", 0.3335, 0.9999, 0.0126], ["C", 0.166, 0.1667, 0.013], ["C", 0.3345, 0.5014, 0.0122], ["C", 0.4956, 0.8344, 0.014], ["C", 0.5021, 0.3375, 0.0131], ["C", 0.6653, 0.6692, 0.0134], ["C", 0.832, 0.001, 0.0144], ["C", 0.6675, 0.1726, 0.013], ["C", 0.8339, 0.5013, 0.0132], ["C", 0.0005, 0.8339, 0.0126], ["C", 0.0014, 0.3322, 0.012], ["Si", 0.1663, 0.6672, 0.0517], ["Si", 0.3331, 0.9984, 0.0532], ["Si", 0.1656, 0.1669, 0.0534], ["Si", 0.3336, 0.501, 0.052], ["Si", 0.499, 0.8332, 0.0528], ["Si", 0.5016, 0.3351, 0.0533], ["Si", 0.6662, 0.6673, 0.0526], ["Si", 0.8328, 0.9999, 0.053], ["Si", 0.6676, 0.1683, 0.0523], ["Si", 0.8338, 0.4998, 0.0523], ["Si", 0.9998, 0.8325, 0.0523], ["Si", 0.0003, 0.3334, 0.052], ["C", 0.1667, 0.5, 0.0658], ["C", 0.3333, 0.8333, 0.0658], ["C", 0.1667, 1.0, 0.0658], ["C", 0.3333, 0.3333, 0.0658], ["C", 0.5, 0.6667, 0.0658], ["C", 0.5, 0.1667, 0.0658], ["C", 0.6667, 0.5, 0.0658], ["C", 0.8333, 0.8333, 0.0658], ["C", 0.6667, 1.0, 0.0658], ["C", 0.8333, 0.3333, 0.0658], ["C", 0.0, 0.6667, 0.0658], ["C", 0.0, 0.1667, 0.0658], ["Si", 0.1667, 0.5, 0.1055], ["Si", 0.3333, 0.8333, 0.1055], ["Si", 0.1667, 1.0, 0.1055], ["Si", 0.3333, 0.3333, 0.1055], ["Si", 0.5, 0.6667, 0.1055], ["Si", 0.5, 0.1667, 0.1055], ["Si", 0.6667, 0.5, 0.1055], ["Si", 0.8333, 0.8333, 0.1055], ["Si", 0.6667, 1.0, 0.1055], ["Si", 0.8333, 0.3333, 0.1055], ["Si", 0.0, 0.6667, 0.1055], ["Si", 0.0, 0.1667, 0.1055], ["C", 0.1667, 0.6667, 0.1187], ["C", 0.3333, 0.0, 0.1187], ["C", 0.1667, 0.1667, 0.1187], ["C", 0.3333, 0.5, 0.1187], ["C", 0.5, 0.8333, 0.1187], ["C", 0.5, 0.3333, 0.1187], ["C", 0.6667, 0.6667, 0.1187], ["C", 0.8333, 0.0, 0.1187], ["C", 0.6667, 0.1667, 0.1187], ["C", 0.8333, 0.5, 0.1187], ["C", 0.0, 0.8333, 0.1187], ["C", 0.0, 0.3333, 0.1187], ["Si", 0.1667, 0.6667, 0.1583], ["Si", 0.3333, 0.0, 0.1583], ["Si", 0.1667, 0.1667, 0.1583], ["Si", 0.3333, 0.5, 0.1583], ["Si", 0.5, 0.8333, 0.1583], ["Si", 0.5, 0.3333, 0.1583], ["Si", 0.6667, 0.6667, 0.1583], ["Si", 0.8333, 0.0, 0.1583], ["Si", 0.6667, 0.1667, 0.1583], ["Si", 0.8333, 0.5, 0.1583], ["Si", 0.0, 0.8333, 0.1583], ["Si", 0.0, 0.3333, 0.1583], ["C", 1.0, 0.5, 0.1713], ["C", 0.1667, 0.8333, 0.1713], ["C", 0.0, 0.0, 0.1713], ["C", 0.1667, 0.3333, 0.1713], ["C", 0.3333, 0.6667, 0.1713], ["C", 0.3333, 0.1667, 0.1713], ["C", 0.5, 0.5, 0.1713], ["C", 0.6667, 0.8333, 0.1713], ["C", 0.5, 1.0, 0.1713], ["C", 0.6667, 0.3333, 0.1713], ["C", 0.8333, 0.6667, 0.1713], ["C", 0.8333, 0.1667, 0.1713], ["Si", 1.0, 0.5, 0.211], ["Si", 0.1667, 0.8333, 0.211], ["Si", 0.0, 0.0, 0.211], ["Si", 0.1667, 0.3333, 0.211], ["Si", 0.3333, 0.6667, 0.211], ["Si", 0.3333, 0.1667, 0.211], ["Si", 0.5, 0.5, 0.211], ["Si", 0.6667, 0.8333, 0.211], ["Si", 0.5, 1.0, 0.211], ["Si", 0.6667, 0.3333, 0.211], ["Si", 0.8333, 0.6667, 0.211], ["Si", 0.8333, 0.1667, 0.211], ["C", 0.1667, 0.6667, 0.2242], ["C", 0.3333, 0.0, 0.2242], ["C", 0.1667, 0.1667, 0.2242], ["C", 0.3333, 0.5, 0.2242], ["C", 0.5, 0.8333, 0.2242], ["C", 0.5, 0.3333, 0.2242], ["C", 0.6667, 0.6667, 0.2242], ["C", 0.8333, 0.0, 0.2242], ["C", 0.6667, 0.1667, 0.2242], ["C", 0.8333, 0.5, 0.2242], ["C", 0.0, 0.8333, 0.2242], ["C", 0.0, 0.3333, 0.2242], ["H", 0.1667, 0.6667, 0.2467], ["H", 0.3333, 0.0, 0.2467], ["H", 0.1667, 0.1667, 0.2467], ["H", 0.3333, 0.5, 0.2467], ["H", 0.5, 0.8333, 0.2467], ["H", 0.5, 0.3333, 0.2467], ["H", 0.6667, 0.6667, 0.2467], ["H", 0.8333, 0.0, 0.2467], ["H", 0.6667, 0.1667, 0.2467], ["H", 0.8333, 0.5, 0.2467], ["H", 0.0, 0.8333, 0.2467], ["H", 0.0, 0.3333, 0.2467], ["Be", 0.4418, 0.6468, 0.7504], ["Sr", 0.6809, 0.3173, 0.7772], ["O", 0.4917, 0.6113, 0.7786], ["O", 0.3968, 0.5568, 0.723], ["Be", 0.1823, 0.5939, 0.8826], ["Be", 0.6347, 0.6213, 0.7666], ["O", 0.0341, 0.8609, 0.858], ["O", 0.6543, 0.8568, 0.9679], ["O", 0.6688, 0.8474, 0.6092], ["O", 0.512, 0.4843, 0.6079], ["Sr", 0.3776, 0.8462, 0.9319], ["O", 0.9838, 0.7281, 0.6751], ["O", 0.8161, 0.6593, 0.9665], ["O", 0.6107, 0.318, 0.7248], ["Sr", 0.4313, 0.1086, 0.834], ["Sr", 0.9832, 0.3063, 0.9345], ["Sr", 0.4213, 0.3525, 0.7003], ["O", 0.2187, 0.4333, 0.799], ["O", 0.1814, 0.3254, 0.9643], ["Sr", 0.7222, 0.9537, 0.7382], ["O", 0.9817, 0.085, 0.8648], ["O", 0.7468, 0.0056, 0.8302], ["O", 0.8112, 0.1438, 0.6069], ["O", 0.4757, 0.3195, 0.6525], ["Be", 0.6687, 0.5118, 0.9516], ["Sr", 0.1452, 0.6865, 0.6395], ["Sr", 0.764, 0.4998, 0.6428], ["Sr", 0.142, 0.6206, 0.7998], ["Be", 0.9413, 0.7014, 0.85], ["Be", 0.7541, 0.6344, 0.8899], ["Be", 0.3405, 0.7016, 0.8498], ["O", 0.9138, 0.2096, 0.7292], ["O", 0.6115, 0.7894, 0.6943], ["Be", 0.7708, 0.153, 0.8135], ["Sr", 0.3877, 0.9832, 0.7363], ["Be", 0.0722, 0.8706, 0.8266], ["O", 0.4355, 0.6409, 0.8323], ["Be", 0.9051, 0.1016, 0.8394], ["O", 0.0196, 0.1834, 0.7736], ["O", 0.1934, 0.8768, 0.6107], ["O", 0.4143, 0.0968, 0.781], ["O", 0.3971, 0.8665, 0.8398], ["O", 0.0524, 0.5084, 0.9014], ["Sr", 0.7482, 0.2391, 0.6983], ["Sr", 0.8383, 0.853, 0.6435], ["O", 0.7128, 0.7287, 0.7414], ["O", 0.9614, 0.3886, 0.7776], ["O", 0.1764, 0.8517, 0.9628], ["O", 0.1651, 0.1906, 0.7267], ["Be", 0.7188, 0.4811, 0.717], ["O", 0.3212, 0.7026, 0.6868], ["O", 0.8847, 0.552, 0.7224], ["O", 0.3496, 0.6834, 0.888], ["O", 0.7052, 0.5697, 0.9189], ["O", 0.7189, 0.0165, 0.6548], ["Be", 0.2596, 0.9639, 0.7864], ["Be", 0.0503, 0.3224, 0.7954], ["O", 0.6392, 0.3216, 0.6087], ["Be", 0.6586, 0.6845, 0.71], ["O", 0.7377, 0.1134, 0.7781], ["O", 0.3623, 0.1886, 0.606], ["O", 0.189, 0.2782, 0.9025], ["Be", 0.3625, 0.8621, 0.6859], ["Be", 0.0999, 0.8875, 0.6811], ["Sr", 0.6514, 0.5884, 0.8292], ["O", 0.9816, 0.491, 0.611], ["Sr", 0.8028, 0.8471, 0.9337], ["Be", 0.0405, 0.1894, 0.7419], ["O", 0.6634, 0.5585, 0.6966], ["Be", 0.8934, 0.229, 0.7649], ["O", 0.1629, 0.5783, 0.8499], ["Be", 0.6611, 0.0051, 0.9531], ["Be", 0.9483, 0.9148, 0.8769], ["O", 0.5326, 0.9942, 0.6079], ["Be", 0.4954, 0.334, 0.6186], ["Sr", 0.9386, 0.7275, 0.7606], ["O", 0.6641, 0.3666, 0.9644], ["Sr", 0.9698, 0.2971, 0.6389], ["Sr", 0.9784, 0.6445, 0.9327], ["O", 0.3348, 0.663, 0.9642], ["O", 0.1626, 0.3, 0.6768], ["Sr", 0.1335, 0.462, 0.7106], ["O", 0.8155, 0.5765, 0.8659], ["O", 0.1969, 0.8299, 0.768], ["O", 0.7116, 0.5581, 0.7819], ["O", 0.9939, 0.0018, 0.9667], ["Be", 0.0771, 0.1291, 0.8917], ["O", 0.5174, 0.01, 0.9664], ["O", 0.1774, 0.3426, 0.6109], ["Sr", 0.1842, 0.152, 0.6374], ["O", 0.4164, 0.383, 0.821], ["Sr", 0.3802, 0.5336, 0.6403], ["O", 0.9761, 0.7036, 0.818], ["O", 0.0334, 0.9848, 0.9067], ["O", 0.8392, 0.6804, 0.6103], ["O", 0.9923, 0.0086, 0.609], ["Sr", 0.8943, 0.4034, 0.8564], ["Be", 0.442, 0.7104, 0.7082], ["O", 0.5259, 0.9832, 0.6925], ["O", 0.6895, 0.233, 0.8259], ["Sr", 0.4353, 0.07, 0.6403], ["Sr", 0.2166, 0.3691, 0.8513], ["O", 0.1802, 0.9983, 0.8096], ["O", 0.4621, 0.7979, 0.7435], ["O", 0.6436, 0.9704, 0.9205], ["O", 0.0607, 0.0097, 0.681], ["O", 0.5192, 0.5038, 0.9649], ["Sr", 0.5362, 0.8671, 0.8008], ["Be", 0.9419, 0.5893, 0.692], ["Sr", 0.6143, 0.8856, 0.874], ["Sr", 0.2071, 0.1163, 0.9425], ["Be", 0.1145, 0.1591, 0.6949], ["Be", 0.6795, 0.9986, 0.6199], ["O", 0.9972, 0.4921, 0.9651], ["O", 0.8078, 0.144, 0.9661], ["Sr", 0.2691, 0.2376, 0.7815], ["Sr", 0.3609, 0.5082, 0.9301], ["Be", 0.3851, 0.5181, 0.8074], ["O", 0.7756, 0.7867, 0.8813], ["Be", 0.618, 0.9235, 0.6775], ["O", 0.3268, 0.6682, 0.6106], ["O", 0.2627, 0.9254, 0.6824], ["O", 0.9403, 0.4583, 0.6756], ["O", 0.9634, 0.2525, 0.825]]}, "structure_after_r2scan": {"lattice_angstrom": [[9.228, 5.328, 0.0], [-9.228, 5.328, 0.0], [0.0, 0.0, 47.726]], "sites_fractional": [["Si", 0.995, 0.4977, 0.5759], ["Si", 0.1715, 0.8428, 0.5762], ["Si", 0.9978, 0.0009, 0.5746], ["Si", 0.1709, 0.336, 0.5756], ["Si", 0.3321, 0.668, 0.5758], ["Si", 0.3376, 0.1685, 0.5715], ["Si", 0.5042, 0.4989, 0.5733], ["Si", 0.6659, 0.8321, 0.5743], ["Si", 0.5061, 0.9977, 0.5737], ["Si", 0.6631, 0.3293, 0.5736], ["Si", 0.8361, 0.6697, 0.5756], ["Si", 0.83, 0.1618, 0.573], ["C", 0.1642, 0.6681, 0.5632], ["C", 0.3385, 0.0009, 0.5611], ["C", 0.1674, 0.1677, 0.5616], ["C", 0.3359, 0.5021, 0.5621], ["C", 0.4989, 0.8298, 0.5608], ["C", 0.5018, 0.3343, 0.5591], ["C", 0.669, 0.6676, 0.5616], ["C", 0.8321, 0.9978, 0.5603], ["C", 0.6673, 0.1668, 0.5602], ["C", 0.8313, 0.4995, 0.5621], ["C", 0.0024, 0.8358, 0.562], ["C", 0.0009, 0.3329, 0.5626], ["Si", 0.1659, 0.6671, 0.5226], ["Si", 0.3342, 0.9994, 0.5215], ["Si", 0.1662, 0.1669, 0.5217], ["Si", 0.3337, 0.5004, 0.522], ["Si", 0.4995, 0.8322, 0.5215], ["Si", 0.5006, 0.3338, 0.5206], ["Si", 0.6672, 0.6671, 0.5218], ["Si", 0.8329, 0.9991, 0.5213], ["Si", 0.6665, 0.1667, 0.5211], ["Si", 0.833, 0.5, 0.522], ["Si", 0.0004, 0.8335, 0.5221], ["Si", 0.0003, 0.3333, 0.5221], ["C", 0.1667, 0.5, 0.5084], ["C", 0.3333, 0.8333, 0.5084], ["C", 0.1667, 1.0, 0.5084], ["C", 0.3333, 0.3333, 0.5084], ["C", 0.5, 0.6667, 0.5084], ["C", 0.5, 0.1667, 0.5084], ["C", 0.6667, 0.5, 0.5084], ["C", 0.8333, 0.8333, 0.5084], ["C", 0.6667, 1.0, 0.5084], ["C", 0.8333, 0.3333, 0.5084], ["C", 0.0, 0.6667, 0.5084], ["C", 0.0, 0.1667, 0.5084], ["Si", 0.1667, 0.5, 0.4687], ["Si", 0.3333, 0.8333, 0.4687], ["Si", 0.1667, 1.0, 0.4687], ["Si", 0.3333, 0.3333, 0.4687], ["Si", 0.5, 0.6667, 0.4687], ["Si", 0.5, 0.1667, 0.4687], ["Si", 0.6667, 0.5, 0.4687], ["Si", 0.8333, 0.8333, 0.4687], ["Si", 0.6667, 1.0, 0.4687], ["Si", 0.8333, 0.3333, 0.4687], ["Si", 0.0, 0.6667, 0.4687], ["Si", 0.0, 0.1667, 0.4687], ["C", 0.1667, 0.6667, 0.4555], ["C", 0.3333, 0.0, 0.4555], ["C", 0.1667, 0.1667, 0.4555], ["C", 0.3333, 0.5, 0.4555], ["C", 0.5, 0.8333, 0.4555], ["C", 0.5, 0.3333, 0.4555], ["C", 0.6667, 0.6667, 0.4555], ["C", 0.8333, 0.0, 0.4555], ["C", 0.6667, 0.1667, 0.4555], ["C", 0.8333, 0.5, 0.4555], ["C", 0.0, 0.8333, 0.4555], ["C", 0.0, 0.3333, 0.4555], ["Si", 0.1667, 0.6667, 0.4159], ["Si", 0.3333, 0.0, 0.4159], ["Si", 0.1667, 0.1667, 0.4159], ["Si", 0.3333, 0.5, 0.4159], ["Si", 0.5, 0.8333, 0.4159], ["Si", 0.5, 0.3333, 0.4159], ["Si", 0.6667, 0.6667, 0.4159], ["Si", 0.8333, 0.0, 0.4159], ["Si", 0.6667, 0.1667, 0.4159], ["Si", 0.8333, 0.5, 0.4159], ["Si", 0.0, 0.8333, 0.4159], ["Si", 0.0, 0.3333, 0.4159], ["C", 1.0, 0.5, 0.4029], ["C", 0.1667, 0.8333, 0.4029], ["C", 0.0, 0.0, 0.4029], ["C", 0.1667, 0.3333, 0.4029], ["C", 0.3333, 0.6667, 0.4029], ["C", 0.3333, 0.1667, 0.4029], ["C", 0.5, 0.5, 0.4029], ["C", 0.6667, 0.8333, 0.4029], ["C", 0.5, 1.0, 0.4029], ["C", 0.6667, 0.3333, 0.4029], ["C", 0.8333, 0.6667, 0.4029], ["C", 0.8333, 0.1667, 0.4029], ["Si", 1.0, 0.5, 0.3632], ["Si", 0.1667, 0.8333, 0.3632], ["Si", 0.0, 0.0, 0.3632], ["Si", 0.1667, 0.3333, 0.3632], ["Si", 0.3333, 0.6667, 0.3632], ["Si", 0.3333, 0.1667, 0.3632], ["Si", 0.5, 0.5, 0.3632], ["Si", 0.6667, 0.8333, 0.3632], ["Si", 0.5, 1.0, 0.3632], ["Si", 0.6667, 0.3333, 0.3632], ["Si", 0.8333, 0.6667, 0.3632], ["Si", 0.8333, 0.1667, 0.3632], ["C", 0.1667, 0.6667, 0.35], ["C", 0.3333, 0.0, 0.35], ["C", 0.1667, 0.1667, 0.35], ["C", 0.3333, 0.5, 0.35], ["C", 0.5, 0.8333, 0.35], ["C", 0.5, 0.3333, 0.35], ["C", 0.6667, 0.6667, 0.35], ["C", 0.8333, 0.0, 0.35], ["C", 0.6667, 0.1667, 0.35], ["C", 0.8333, 0.5, 0.35], ["C", 0.0, 0.8333, 0.35], ["C", 0.0, 0.3333, 0.35], ["H", 0.1667, 0.6667, 0.3275], ["H", 0.3333, 0.0, 0.3275], ["H", 0.1667, 0.1667, 0.3275], ["H", 0.3333, 0.5, 0.3275], ["H", 0.5, 0.8333, 0.3275], ["H", 0.5, 0.3333, 0.3275], ["H", 0.6667, 0.6667, 0.3275], ["H", 0.8333, 0.0, 0.3275], ["H", 0.6667, 0.1667, 0.3275], ["H", 0.8333, 0.5, 0.3275], ["H", 0.0, 0.8333, 0.3275], ["H", 0.0, 0.3333, 0.3275], ["Si", 0.9991, 0.4976, 0.9988], ["Si", 0.1645, 0.8332, 0.9973], ["Si", 0.9915, 0.995, 0.0001], ["Si", 0.1698, 0.3335, 0.9985], ["Si", 0.3323, 0.6664, 0.9982], ["Si", 0.3353, 0.1682, 0.0088], ["Si", 0.5023, 0.5032, 0.999], ["Si", 0.6618, 0.8354, 0.0008], ["Si", 0.5042, 0.0027, 0.9999], ["Si", 0.6696, 0.3378, 0.9977], ["Si", 0.8307, 0.6654, 0.0003], ["Si", 0.8282, 0.1619, 0.9998], ["C", 0.1659, 0.6676, 0.0116], ["C", 0.3331, 0.9989, 0.0122], ["C", 0.1648, 0.1645, 0.0128], ["C", 0.3341, 0.5002, 0.012], ["C", 0.4952, 0.8329, 0.0137], ["C", 0.502, 0.3362, 0.013], ["C", 0.6654, 0.6682, 0.0132], ["C", 0.8307, 0.9992, 0.0142], ["C", 0.6667, 0.1708, 0.0129], ["C", 0.8339, 0.5001, 0.013], ["C", 0.9996, 0.8324, 0.0124], ["C", 0.0004, 0.3302, 0.0118], ["Si", 0.1661, 0.6668, 0.0517], ["Si", 0.3331, 0.9984, 0.0533], ["Si", 0.1654, 0.1663, 0.0534], ["Si", 0.3336, 0.5008, 0.052], ["Si", 0.499, 0.8329, 0.0526], ["Si", 0.5015, 0.3347, 0.0534], ["Si", 0.6661, 0.6673, 0.0525], ["Si", 0.8324, 0.9994, 0.0529], ["Si", 0.6675, 0.168, 0.0523], ["Si", 0.8338, 0.4995, 0.0523], ["Si", 0.9994, 0.832, 0.0522], ["Si", 0.0001, 0.3329, 0.0519], ["C", 0.1667, 0.5, 0.0658], ["C", 0.3333, 0.8333, 0.0658], ["C", 0.1667, 1.0, 0.0658], ["C", 0.3333, 0.3333, 0.0658], ["C", 0.5, 0.6667, 0.0658], ["C", 0.5, 0.1667, 0.0658], ["C", 0.6667, 0.5, 0.0658], ["C", 0.8333, 0.8333, 0.0658], ["C", 0.6667, 1.0, 0.0658], ["C", 0.8333, 0.3333, 0.0658], ["C", 0.0, 0.6667, 0.0658], ["C", 0.0, 0.1667, 0.0658], ["Si", 0.1667, 0.5, 0.1055], ["Si", 0.3333, 0.8333, 0.1055], ["Si", 0.1667, 1.0, 0.1055], ["Si", 0.3333, 0.3333, 0.1055], ["Si", 0.5, 0.6667, 0.1055], ["Si", 0.5, 0.1667, 0.1055], ["Si", 0.6667, 0.5, 0.1055], ["Si", 0.8333, 0.8333, 0.1055], ["Si", 0.6667, 1.0, 0.1055], ["Si", 0.8333, 0.3333, 0.1055], ["Si", 0.0, 0.6667, 0.1055], ["Si", 0.0, 0.1667, 0.1055], ["C", 0.1667, 0.6667, 0.1187], ["C", 0.3333, 0.0, 0.1187], ["C", 0.1667, 0.1667, 0.1187], ["C", 0.3333, 0.5, 0.1187], ["C", 0.5, 0.8333, 0.1187], ["C", 0.5, 0.3333, 0.1187], ["C", 0.6667, 0.6667, 0.1187], ["C", 0.8333, 0.0, 0.1187], ["C", 0.6667, 0.1667, 0.1187], ["C", 0.8333, 0.5, 0.1187], ["C", 0.0, 0.8333, 0.1187], ["C", 0.0, 0.3333, 0.1187], ["Si", 0.1667, 0.6667, 0.1583], ["Si", 0.3333, 0.0, 0.1583], ["Si", 0.1667, 0.1667, 0.1583], ["Si", 0.3333, 0.5, 0.1583], ["Si", 0.5, 0.8333, 0.1583], ["Si", 0.5, 0.3333, 0.1583], ["Si", 0.6667, 0.6667, 0.1583], ["Si", 0.8333, 0.0, 0.1583], ["Si", 0.6667, 0.1667, 0.1583], ["Si", 0.8333, 0.5, 0.1583], ["Si", 0.0, 0.8333, 0.1583], ["Si", 0.0, 0.3333, 0.1583], ["C", 1.0, 0.5, 0.1713], ["C", 0.1667, 0.8333, 0.1713], ["C", 0.0, 0.0, 0.1713], ["C", 0.1667, 0.3333, 0.1713], ["C", 0.3333, 0.6667, 0.1713], ["C", 0.3333, 0.1667, 0.1713], ["C", 0.5, 0.5, 0.1713], ["C", 0.6667, 0.8333, 0.1713], ["C", 0.5, 1.0, 0.1713], ["C", 0.6667, 0.3333, 0.1713], ["C", 0.8333, 0.6667, 0.1713], ["C", 0.8333, 0.1667, 0.1713], ["Si", 1.0, 0.5, 0.211], ["Si", 0.1667, 0.8333, 0.211], ["Si", 0.0, 0.0, 0.211], ["Si", 0.1667, 0.3333, 0.211], ["Si", 0.3333, 0.6667, 0.211], ["Si", 0.3333, 0.1667, 0.211], ["Si", 0.5, 0.5, 0.211], ["Si", 0.6667, 0.8333, 0.211], ["Si", 0.5, 1.0, 0.211], ["Si", 0.6667, 0.3333, 0.211], ["Si", 0.8333, 0.6667, 0.211], ["Si", 0.8333, 0.1667, 0.211], ["C", 0.1667, 0.6667, 0.2242], ["C", 0.3333, 0.0, 0.2242], ["C", 0.1667, 0.1667, 0.2242], ["C", 0.3333, 0.5, 0.2242], ["C", 0.5, 0.8333, 0.2242], ["C", 0.5, 0.3333, 0.2242], ["C", 0.6667, 0.6667, 0.2242], ["C", 0.8333, 0.0, 0.2242], ["C", 0.6667, 0.1667, 0.2242], ["C", 0.8333, 0.5, 0.2242], ["C", 0.0, 0.8333, 0.2242], ["C", 0.0, 0.3333, 0.2242], ["H", 0.1667, 0.6667, 0.2467], ["H", 0.3333, 0.0, 0.2467], ["H", 0.1667, 0.1667, 0.2467], ["H", 0.3333, 0.5, 0.2467], ["H", 0.5, 0.8333, 0.2467], ["H", 0.5, 0.3333, 0.2467], ["H", 0.6667, 0.6667, 0.2467], ["H", 0.8333, 0.0, 0.2467], ["H", 0.6667, 0.1667, 0.2467], ["H", 0.8333, 0.5, 0.2467], ["H", 0.0, 0.8333, 0.2467], ["H", 0.0, 0.3333, 0.2467], ["Be", 0.4296, 0.6311, 0.7508], ["Sr", 0.6701, 0.2968, 0.7772], ["O", 0.4839, 0.5996, 0.779], ["O", 0.3867, 0.54, 0.7236], ["Be", 0.1693, 0.5832, 0.8825], ["Be", 0.6235, 0.6053, 0.7663], ["O", 0.0288, 0.8441, 0.8577], ["O", 0.6522, 0.8531, 0.9674], ["O", 0.6663, 0.8428, 0.609], ["O", 0.5126, 0.4808, 0.6078], ["Sr", 0.373, 0.8424, 0.9326], ["O", 0.9776, 0.714, 0.6761], ["O", 0.8152, 0.656, 0.9662], ["O", 0.598, 0.2924, 0.7242], ["Sr", 0.4197, 0.0981, 0.8345], ["Sr", 0.982, 0.2993, 0.9357], ["Sr", 0.4134, 0.3377, 0.6995], ["O", 0.2099, 0.4248, 0.7992], ["O", 0.1819, 0.3213, 0.9643], ["Sr", 0.711, 0.9383, 0.7382], ["O", 0.9807, 0.0715, 0.8644], ["O", 0.7414, 0.9882, 0.8301], ["O", 0.8079, 0.1387, 0.6069], ["O", 0.4719, 0.3113, 0.6522], ["Be", 0.6688, 0.5072, 0.952], ["Sr", 0.1417, 0.6799, 0.6386], ["Sr", 0.7645, 0.4919, 0.6412], ["Sr", 0.1334, 0.6112, 0.8006], ["Be", 0.9317, 0.6861, 0.8488], ["Be", 0.751, 0.6225, 0.8894], ["Be", 0.3286, 0.6923, 0.8501], ["O", 0.9053, 0.1931, 0.7293], ["O", 0.6064, 0.7715, 0.6943], ["Be", 0.7645, 0.1366, 0.8139], ["Sr", 0.3785, 0.9735, 0.7355], ["Be", 0.0624, 0.8601, 0.826], ["O", 0.4242, 0.6307, 0.8326], ["Be", 0.8994, 0.0864, 0.8395], ["O", 0.0174, 0.1784, 0.7735], ["O", 0.1914, 0.8724, 0.6104], ["O", 0.4048, 0.085, 0.781], ["O", 0.3814, 0.8533, 0.8387], ["O", 0.0394, 0.4931, 0.9009], ["Sr", 0.7418, 0.222, 0.6962], ["Sr", 0.8386, 0.8491, 0.642], ["O", 0.7073, 0.7149, 0.7418], ["O", 0.9513, 0.3758, 0.7778], ["O", 0.1749, 0.8495, 0.9627], ["O", 0.1557, 0.1726, 0.7266], ["Be", 0.7074, 0.4565, 0.7173], ["O", 0.3201, 0.6865, 0.6858], ["O", 0.8736, 0.525, 0.7221], ["O", 0.3373, 0.6763, 0.8874], ["O", 0.7033, 0.5595, 0.9184], ["O", 0.713, 0.0065, 0.6553], ["Be", 0.2501, 0.9526, 0.7863], ["Be", 0.0419, 0.3121, 0.7956], ["O", 0.6359, 0.3162, 0.6081], ["Be", 0.6569, 0.6703, 0.7102], ["O", 0.7325, 0.0976, 0.7783], ["O", 0.3595, 0.1851, 0.6057], ["O", 0.1855, 0.2664, 0.9019], ["Be", 0.3587, 0.8453, 0.686], ["Be", 0.0957, 0.8728, 0.6814], ["Sr", 0.6415, 0.575, 0.8283], ["O", 0.9778, 0.4865, 0.6105], ["Sr", 0.7998, 0.8383, 0.9341], ["Be", 0.0329, 0.1748, 0.742], ["O", 0.6563, 0.54, 0.6978], ["Be", 0.8865, 0.216, 0.765], ["O", 0.1495, 0.5667, 0.8499], ["Be", 0.6592, 0.0011, 0.953], ["Be", 0.9459, 0.9005, 0.8768], ["O", 0.5309, 0.9915, 0.6077], ["Be", 0.4939, 0.3286, 0.6181], ["Sr", 0.926, 0.6988, 0.7603], ["O", 0.6655, 0.363, 0.9643], ["Sr", 0.9718, 0.2931, 0.6375], ["Sr", 0.9773, 0.6384, 0.9336], ["O", 0.3325, 0.6602, 0.964], ["O", 0.1518, 0.2855, 0.6774], ["Sr", 0.1244, 0.4477, 0.71], ["O", 0.8044, 0.5608, 0.8643], ["O", 0.1882, 0.8186, 0.7678], ["O", 0.694, 0.5333, 0.7809], ["O", 0.9882, 0.9979, 0.9664], ["Be", 0.0748, 0.1157, 0.8917], ["O", 0.5158, 0.0076, 0.9659], ["O", 0.18, 0.3428, 0.6105], ["Sr", 0.1834, 0.1518, 0.6368], ["O", 0.4052, 0.3722, 0.8213], ["Sr", 0.3891, 0.541, 0.6392], ["O", 0.9616, 0.6955, 0.8163], ["O", 0.0337, 0.9712, 0.9062], ["O", 0.8394, 0.677, 0.6099], ["O", 0.9925, 0.008, 0.6087], ["Sr", 0.8772, 0.3805, 0.8582], ["Be", 0.4357, 0.6932, 0.7082], ["O", 0.521, 0.964, 0.6932], ["O", 0.6772, 0.2104, 0.8262], ["Sr", 0.4209, 0.0567, 0.639], ["Sr", 0.207, 0.3591, 0.8519], ["O", 0.1712, 0.9887, 0.8093], ["O", 0.4513, 0.7815, 0.743], ["O", 0.6426, 0.967, 0.9198], ["O", 0.0623, 0.9986, 0.68], ["O", 0.5198, 0.5009, 0.9648], ["Sr", 0.5265, 0.8553, 0.8011], ["Be", 0.9336, 0.572, 0.6918], ["Sr", 0.6066, 0.8694, 0.8742], ["Sr", 0.2012, 0.1051, 0.9436], ["Be", 0.107, 0.1437, 0.6947], ["Be", 0.6758, 0.9932, 0.6197], ["O", 0.9977, 0.4883, 0.965], ["O", 0.8048, 0.1397, 0.9659], ["Sr", 0.2637, 0.2285, 0.7816], ["Sr", 0.3576, 0.5027, 0.9316], ["Be", 0.3752, 0.5073, 0.8079], ["O", 0.7732, 0.7753, 0.8809], ["Be", 0.6136, 0.9072, 0.6777], ["O", 0.3256, 0.6671, 0.6102], ["O", 0.2582, 0.9077, 0.6829], ["O", 0.9362, 0.4453, 0.6749], ["O", 0.9535, 0.2374, 0.8251]]}, "definitions": "The barrier for holes is the channel's valence edge less the insulator's, and that for electrons is the insulator's conduction edge less the channel's. By our own rule, the glass's valence edge passes over one filled level for every 20 anions, which in oxides usually puts it 0.2 to 0.7 eV under the highest, and with nitrogen can put it further. Its conduction edge passes over up to as many empty levels that are spread over fewer than ten atoms.", "run_times": ["r²SCAN and HSE06 on the channel's crystal (8 atoms): 8 s on 16 vCPUs (Intel Xeon).", "melt, quench and vibrations of the glass with PET-MAD, 6 runs (120 atoms): 1,583 to 2,752 s each on 4 vCPUs (AMD EPYC, Intel Xeon).", "r²SCAN relaxation of the glass in the DFT code, 6 runs (120 atoms): 134 to 917 s each on 16 vCPUs (Intel Xeon).", "levels of the glass in the DFT code, once with HSE06 and twice with dielectric-dependent PBE0, 6 runs (120 atoms): 312 to 503 s each on 16 vCPUs (Intel Xeon).", "melt and quench of the insulator on the channel with PET-MAD, 10 runs (292 atoms): 798 to 3,548 s each on 16 vCPUs (AMD EPYC, Intel Xeon).", "r²SCAN relaxation of the stack in the DFT code, 10 runs (388 atoms): 260 to 775 s each on 16 vCPUs (Intel Xeon)."]}